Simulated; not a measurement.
{"formula": "Pb2MnSnBr8", "space_group": "P2/m", "property": "Mössbauer parameters", "of": {"nucleus": "119Sn"}, "method": {"name": "r²SCAN+rVV10", "program": "dft", "known_error": "In our tests its isomer shifts missed 27 measured ones by 0.12 mm/s on average, and its splittings were typically a quarter off, and too large for tin(II)."}, "notes": ["The parameters are for atoms at rest. Velocities are for the γ ray of 23.87 keV. They are calculated without the U, on the structure and in the magnetic order that r²SCAN+U+rVV10 gave. The splitting has the sign of eQVzz, for the excited level's tabulated quadrupole moment Q of −132 mb (Stone, IAEA, INDC(NDS)-0833, 2021).", "The hyperfine field rests on the calculated magnetic order, leaves out its orbital and dipolar parts, and isn't given as a value. At Sb in Pd₂MnSb it was 15% too large (Phys. Rev. C 13, OSTI 7362589).", "The isomer shift is against CaSnO₃ or SnO₂, from the density at the nucleus by a straight line that is fitted to the measured shifts of 27 sites. How well it ranks similar crystals hasn't been tested.", "Spin–orbit coupling is left out, which can move the gradients at and beside Pb and Sn. In our tests it moved some heavy elements' by next to nothing, and Bi's in Bi₂Se₃ by over half.", "The gradients are those of the magnetic state, whose order, uneven filling of the orbitals or slight distortion can give a site a gradient or an asymmetry that the structure's symmetry forbids.", "The remaining notes are on the crystal's structure and ground state.", "In our tests on five chlorides and bromides, the gap in r²SCAN with a U was up to 1.5 eV too narrow.", "With spin–orbit coupling a gap in r²SCAN+U+rVV10 is usually too narrow, so it needn't be nearer the real one than the gap without.", "r²SCAN+U+rVV10 can choose the wrong magnetic order, or give one to a crystal that really has none."], "values": {"sites": {"Sn": {"isomer_shift_mm_per_s": 4.21, "quadrupole_splitting_mm_per_s": -0.26, "Vzz_1e21_V_per_m2": 2.97, "asymmetry": 0.64, "Vzz_axis": "at 88° to its shortest bond (to Br)", "contact_hyperfine_field_T": null}}}, "structure": {"cell": {"a": 6.593, "b": 8.618, "c": 6.978, "beta": 90.33}, "sites": [["Pb", "2i", 0, 0.2392, 0], ["Mn", "1g", 0.5, 0, 0.5], ["Sn", "1h", 0.5, 0.5, 0.5], ["Br", "2m", 0.2775, 0, 0.8265], ["Br", "2n", 0.2549, 0.5, 0.8504], ["Br", "4o", 0.2614, 0.2284, 0.3592]], "relaxed_in": "r²SCAN+U+rVV10 (U = 1.7 eV on Mn)", "starting_structure": "a calculated one from the Alexandria database"}, "ground_state": {"method": "r²SCAN+U+rVV10", "program": "dft", "energy_above_hull_meV_per_atom": 56, "magnetic_order": "antiferromagnetic"}, "notes_on_the_results": {"notes": ["At Sn the calculation gives a contact hyperfine field of zero.", "By Löwdin's projections, Sn's valence shell holds 1.96 s and 1.43 p electrons, of which the p orbital along the axis of Vzz holds 0.45 electrons, and the two across it 0.49 each on average. These counts move charge from anions to cations, so they compare only between sites with like neighbours, and to about 0.03 electron. In our tests an imbalance of under 0.2 electron followed the gradient poorly. In a few test crystals an s electron was worth about +3.6 mm/s of shift, and a p electron −0.4."]}, "run_times": {"this_property": ["r²SCAN+rVV10 single point, 2 runs (24 atoms, spin-polarised): 13 s (16 k-points) and 26 s (54 k-points) on 16 vCPUs (Intel Xeon).", "r²SCAN+rVV10 single point with electric field gradients (24 atoms, 54 k-points, spin-polarised): 54 s on 16 vCPUs (Intel Xeon).", "r²SCAN+rVV10 single point (24 atoms, 54 k-points, spin-polarised): 80 s on 16 vCPUs (Intel Xeon).", "Together these used 46 vCPU-minutes."]}}